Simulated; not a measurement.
{"title": "BH₂* → BH* + H*, at the two atoms of one dimer (Ge–BH₂ and Ge–H) on Si(001)-2×1", "sort": "decomposition of an adsorbed fragment", "process": "epitaxy on Si from the vapour, or its doping, pretreatment or contamination", "equation": "BH₂* → BH* + H*", "surface": "Si(001)-2×1: rows of dimers, eight to a cell. It is clean but for the reacting site. The site is the two atoms of one dimer (Ge and Ge), of which the first bears BH₂ and the second H. In the equation, * marks a group on the surface.", "series": [{"series": "decomposition of an adsorbed fragment, as the site's atoms change (reaction: BH₂* → BH* + H*; crystal: Si; face: (001)-2×1; cover of the other sites: none; site: the two atoms of one dimer; other atom's group: H)", "what_changes": "the site's atoms", "here": "at the two atoms of one dimer (Ge–BH₂ and Ge–H)"}, {"series": "decomposition of an adsorbed fragment, as the reaction changes (crystal: Si; face: (001)-2×1; cover of the other sites: none; site: the two atoms of one dimer; site's atoms: Ge and Ge; other atom's group: H)", "what_changes": "the reaction", "here": "BH₂* → BH* + H*, at the two atoms of one dimer (Ge–BH₂ and Ge–H)"}], "method": {"slab": "The slab has 7 atomic layers, and was built at the bulk's r²SCAN+rVV10 lattice constants. Its lowest two layers are held, as is the underside's ending of H. The top's reconstruction and cover were chosen, and weren't tested against others. For this record DFT relaxed all but the 64 held atoms of the slab's 148 (BGe₂Si₁₁₀H₃₅), in a periodic cell of 15.37 by 15.37 Å at 90° (2.36 nm²) that is 25 Å high.", "dft": "Plane-wave PAW DFT in our DFT code, with a cutoff of 510 eV (around which the plane waves fade out), the single k-point (0.25, 0.25), Gaussian smearing of 0.02 eV and a dipole correction. Structures were converged on r²SCAN+rVV10's own forces, to 0.03 eV/Å unless a doubt says otherwise, by our optimiser, in which a learned potential only chooses the next point. Each energy is then a single point with a search for lower electronic states, magnetic ones included. The values in HSE06-D3(BJ), rev-vdW-DF2 and RPBE are such single points on r²SCAN+rVV10's structures, and not those methods' own minima or saddles. RPBE has no dispersion term, so can put a state that dispersion binds, as it does a large adsorbed molecule, far too high.", "search": "Paths were searched with the potential PET-MAD (PET-MAD-S 1.6, learned from r²SCAN without spin), with D3(BJ) added. From 13 choices of reacting atoms it relaxed 98 poses with the bonds half made, tried to climb from 16 of them to saddles, and drove the bonds from 10 other starts, and found 11 paths, repeats included. The choices were of these sorts: the group's H moves to a surface Si atom that is two bonds from its site, and its B atom bonds to a surface Ge atom that is bonded to its site; the group's H moves to a surface Si atom that is two bonds from its site, and its B atom bonds to a surface Si atom that is two bonds from its site; the group's H moves to a surface Si atom that is two bonds from its site, and its B atom bonds to a surface Si atom that is three or more bonds from its site; the group's H moves to a surface Si atom that is three or more bonds from its site, and its B atom bonds to a surface Ge atom that is bonded to its site; the group's H moves to a surface Si atom that is three or more bonds from its site, and its B atom bonds to a surface Si atom that is two bonds from its site; the group's H moves to a surface Si atom that is three or more bonds from its site, and its B atom bonds to a surface Si atom that is three or more bonds from its site. 2 of the lowest paths were then tried in DFT. The record gives one that runs downhill from the gas if there is one, and otherwise the lowest, preferring those without side reactions. Each saddle has a negative curvature in DFT, and was followed down on both sides. A lower path, or another reaction altogether, may exist.", "zero_point_terms": "They are harmonic, from the vibrations of 13 atoms at and around the reacting bonds, with all the others held. Each is for r²SCAN+rVV10's own states, and needn't suit a method whose value is between others.", "warnings": "The optimiser's points go through the program's interface for dynamics, which can warn of a trajectory's energy whenever the search jumps to an unrelated structure. A real change of electronic state at a given structure shows against its single point, and is then listed as a doubt."}, "known_errors": ["This sort of step missed our check against measurements. Against a barrier that we estimated from the measured lifetime of SiH₃ on Si(001) and an assumed prefactor, with zero-point terms added and the lowest of our mechanisms, r²SCAN+rVV10 was 0.34 eV too low (36% of its size). On the same structures the error was 0.34 eV (37%) in HSE06-D3(BJ), 0.53 eV (56%) in rev-vdW-DF2, 0.40 eV (43%) in RPBE.", "In 94 random steps of this kind, a second search with two to four times the tries found a path more than 0.1 eV lower, or one with no barrier, in 6, where barriers averaged 1.0 eV. Six slower ones hadn't ended, and neither search can find a mechanism that wasn't among its routes.", "On our structures, mostly of non-metals, VASP's single points repeated 133 of r²SCAN+rVV10's barriers to 0.008 eV on average (1% of their mean size), and 159 reaction energies to 0.012 eV (1%). A finer k-mesh moved such values by under 0.01 eV on average (under 1%), and by 0.17 eV at most.", "Energies are electronic ones, extrapolated to no smearing, with no zero-point, thermal or entropy terms and no spin–orbit coupling. They hold for this slab and coverage, and the slab's size wasn't varied for this case."], "doubts": ["Some of these results are doubtful; see the notes after them."], "reacting_bonds": {"site_and_mechanism": "the group's H moves to a surface Si atom that is three or more bonds from its site, and its B atom bonds to a surface Ge atom that is bonded to its site", "bonds_to_form": ["H147–Si8", "B146–Ge12"], "bonds_to_break": ["B146–H147"], "bonds_free_to_break_or_stay": ["Ge11–Ge12"]}, "outcome": "One saddle was found on the path.", "values": [{"quantity": "barrier", "definition": "The energy of the saddle less that of the surface before the step.", "eV": {"r²SCAN+rVV10": 1.51, "HSE06-D3(BJ)": 1.6, "rev-vdW-DF2": 1.45, "RPBE": 1.55}, "agreement": "The slab's 3 methods with dispersion span 0.15 eV, or 10% of r²SCAN+rVV10's value.", "zero_point_term_to_add_eV": {"r²SCAN+rVV10": -0.11}}, {"quantity": "reverse barrier", "definition": "The energy of the saddle less that of the path's end.", "eV": {"r²SCAN+rVV10": 1.32, "HSE06-D3(BJ)": 1.29, "rev-vdW-DF2": 1.02, "RPBE": 1.07}, "agreement": "The slab's 3 methods with dispersion span 0.30 eV, or 23% of r²SCAN+rVV10's value.", "zero_point_term_to_add_eV": {"r²SCAN+rVV10": -0.08}}, {"quantity": "reaction energy", "definition": "The energy of the path's end less that of the surface before the step. It's negative where the step releases energy. The product is the minimum in which this path ends, relaxed again from a start with unpaired spins, and may not be the lowest.", "eV": {"r²SCAN+rVV10": 0.19, "HSE06-D3(BJ)": 0.32, "rev-vdW-DF2": 0.43, "RPBE": 0.48}, "agreement": "The slab's 3 methods with dispersion agree on the sign, and span 0.24 eV, or 126% of r²SCAN+rVV10's value. RPBE, without dispersion, has the same sign as r²SCAN+rVV10.", "zero_point_term_to_add_eV": {"r²SCAN+rVV10": -0.03}}, {"quantity": "reaction energy to the lowest product found", "definition": "The same equation's energy, to the lowest product of a separate search over sites and conformers, which was built by rule and relaxed by DFT. No path to that product was calculated. This case's series take this value. Its route or site, before it relaxed: the group's B atom bridges to a Si atom of the next dimer along the row, and what it loses takes that dimer's other atom. In it Si15 is bonded to B146, Si16, Si31 and Si27; Si16 is bonded to H147, Si28, Si32 and Si15; B146 is bonded to H148, Si15, Ge11 and Si27; H147 is bonded to Si16.", "eV": {"r²SCAN+rVV10": -1.0, "HSE06-D3(BJ)": -0.83, "rev-vdW-DF2": -0.81, "RPBE": -0.76}, "agreement": "The slab's 3 methods with dispersion agree on the sign, and span 0.19 eV, or 19% of r²SCAN+rVV10's value. RPBE, without dispersion, has the same sign as r²SCAN+rVV10."}], "rate_constants": {"about": "log₁₀ of rates in s⁻¹ over one saddle at one site, by harmonic transition-state theory. Each takes its method's energies, and r²SCAN+rVV10's quantum vibrations of the atoms that the zero-point terms cover, with those under 50 cm⁻¹ raised to that. The spread is that of the methods with dispersion. It isn't the whole error, since tunnelling, other paths, anharmonic motion and the other atoms' entropy are left out. None is given where a barrier is too low for the theory, or from a molecule that the method binds by under 3kT. They haven't been checked against measurements, and aren't rates of growth or etching.", "tables": [{"of": "From the surface before the step over the saddle.", "rates": [{"celsius": 400, "log10_per_second": {"r²SCAN+rVV10": 2.3, "HSE06-D3(BJ)": 1.6, "rev-vdW-DF2": 2.7, "RPBE": 2.0}, "spread_in_decades": 1.1}, {"celsius": 600, "log10_per_second": {"r²SCAN+rVV10": 4.7, "HSE06-D3(BJ)": 4.2, "rev-vdW-DF2": 5.1, "RPBE": 4.5}, "spread_in_decades": 0.9}, {"celsius": 800, "log10_per_second": {"r²SCAN+rVV10": 6.3, "HSE06-D3(BJ)": 5.9, "rev-vdW-DF2": 6.6, "RPBE": 6.1}, "spread_in_decades": 0.7}, {"celsius": 1000, "log10_per_second": {"r²SCAN+rVV10": 7.4, "HSE06-D3(BJ)": 7.0, "rev-vdW-DF2": 7.6, "RPBE": 7.2}, "spread_in_decades": 0.6}]}, {"of": "Backwards from the path's end over the saddle.", "rates": [{"celsius": 400, "log10_per_second": {"r²SCAN+rVV10": 3.5, "HSE06-D3(BJ)": 3.8, "rev-vdW-DF2": 5.8, "RPBE": 5.5}, "spread_in_decades": 2.3}, {"celsius": 600, "log10_per_second": {"r²SCAN+rVV10": 5.7, "HSE06-D3(BJ)": 5.9, "rev-vdW-DF2": 7.5, "RPBE": 7.2}, "spread_in_decades": 1.8}, {"celsius": 800, "log10_per_second": {"r²SCAN+rVV10": 7.1, "HSE06-D3(BJ)": 7.3, "rev-vdW-DF2": 8.6, "RPBE": 8.3}, "spread_in_decades": 1.5}, {"celsius": 1000, "log10_per_second": {"r²SCAN+rVV10": 8.1, "HSE06-D3(BJ)": 8.2, "rev-vdW-DF2": 9.3, "RPBE": 9.1}, "spread_in_decades": 1.2}]}]}, "notes": ["HSE06-D3(BJ)'s values are less sure, since the program warned of the surface before the step, the saddle and the path's end (dispersion reference change)."], "states": {"about": "All of these are r²SCAN+rVV10's, unless a key names another method. An atom's number is its place in the cell, and a bonded neighbour is any atom within about 1.3 times the sum of the covalent radii, which at a saddle can be a mere contact. Energies count from the surface before the step, with any arriving gas far away. An imaginary wavenumber is from DFT's curvature along a direction that the optimiser's model gave, so its size is a lower limit. Stiff vibrations are the harmonic ones above 1300 cm⁻¹, of the atoms around the reacting bonds alone. Bader's charges are left out where their basins were doubtful, and on a slab with covalent bonds between like atoms, where their signs can mislead. Löwdin's are on another scale, and are too positive by the electrons that their orbitals miss, as their mean shows. Atoms' moments are Hirshfeld's. A slab's gap and edges are those of the whole thin slab at its k-points, surface states and underside included, so they aren't the material's own. Those points omit Γ, so they can overstate even the slab's gap, and serve only to compare states. The dipole is the whole cell's, and is positive where its positive end is on top.", "in_order": [{"state": "the surface before the step", "is": "a minimum", "energy_eV": 0.0, "lengths_Å": {"H147–Si8": 3.94, "B146–Ge12": 2.14, "B146–H147": 1.2, "Ge11–Ge12": 3.07}, "stiff_vibrations_per_cm": [2008, 2501, 2588], "bonded_neighbours_Å": {"Si8": "Si7 2.32, Si20 2.32, Si24 2.33", "Ge11": "B146 2.00, Si27 2.38, Si23 2.38", "Ge12": "H145 1.55, B146 2.14, Si28 2.40, Si24 2.40", "B146": "H148 1.20, H147 1.20, Ge11 2.00, Ge12 2.14", "H147": "B146 1.20"}, "loewdin_charges_e": {"Si8": 0.24, "Ge11": 0.36, "Ge12": 0.24, "B146": -0.59, "H147": 0.08, "mean of all atoms": 0.04}, "gap_eV": {"r²SCAN+rVV10": 0.64, "HSE06-D3(BJ)": 1.02}, "band_edges_from_the_vacuum_eV": {"r²SCAN+rVV10": {"highest_filled": -5.45, "lowest_empty": -4.81}, "HSE06-D3(BJ)": {"highest_filled": -5.62, "lowest_empty": -4.6}}, "dipole_e_Å": -0.44}, {"state": "the path's start", "is": "a minimum", "energy_eV": 0.0, "lengths_Å": {"H147–Si8": 3.93, "B146–Ge12": 2.14, "B146–H147": 1.2, "Ge11–Ge12": 3.07}}, {"state": "the saddle", "is": "a saddle", "energy_eV": 1.51, "lengths_Å": {"H147–Si8": 1.66, "B146–Ge12": 2.05, "B146–H147": 1.86, "Ge11–Ge12": 3.31}, "angles_deg": {"B146–H147–Si8": 134, "H147–B146–Ge12": 90, "Ge11–Ge12–B146": 37}, "imaginary_wavenumber_per_cm": 846, "stiff_vibrations_per_cm": [1345, 2026, 2625], "bonded_neighbours_Å": {"Si8": "H147 1.66, Si24 2.37, Si7 2.38, Si20 2.47", "Ge11": "B146 2.06, Si23 2.34, Si27 2.43", "Ge12": "H145 1.54, B146 2.05, Si24 2.38, Si28 2.40", "B146": "H148 1.19, Ge12 2.05, Ge11 2.06", "H147": "Si8 1.66"}, "loewdin_charges_e": {"Si8": 0.2, "Ge11": 0.31, "Ge12": 0.19, "B146": -0.33, "H147": -0.04, "mean of all atoms": 0.04}, "gap_eV": {"r²SCAN+rVV10": 0.55, "HSE06-D3(BJ)": 0.9}, "dipole_e_Å": -0.27}, {"state": "the path's end", "is": "a minimum", "energy_eV": 0.19, "lengths_Å": {"H147–Si8": 1.49, "B146–Ge12": 2.03, "B146–H147": 4.63, "Ge11–Ge12": 3.48}, "stiff_vibrations_per_cm": [2026, 2162, 2612], "bonded_neighbours_Å": {"Si8": "H147 1.49, Si20 2.35, Si24 2.35, Si7 2.40", "Ge11": "B146 2.01, Si27 2.38, Si23 2.39", "Ge12": "H145 1.54, B146 2.03, Si24 2.38, Si28 2.43", "B146": "H148 1.19, Ge11 2.01, Ge12 2.03", "H147": "Si8 1.49"}, "loewdin_charges_e": {"Si8": 0.17, "Ge11": 0.11, "Ge12": 0.19, "B146": -0.29, "H147": -0.04, "mean of all atoms": 0.04}, "moments_muB": {"cell": 0.0, "Si7": 0.56, "Ge11": -0.47, "B146": -0.11}, "gap_eV": {"r²SCAN+rVV10": 0.52, "HSE06-D3(BJ)": 0.87}, "dipole_e_Å": -0.21}]}, "structures": {"about": "Positions in Å of the reacting groups and the atoms that hold them, with the vacuum along +z. The slab is periodic in its plane, so two bonded atoms may be printed a cell apart. The minima and saddles are r²SCAN+rVV10's.", "the path's start": "Si7 8.30 3.84 15.22; Si8 10.51 3.81 14.53; Ge11 8.15 7.69 15.02; Ge12 11.21 7.69 15.24; Si20 11.43 1.80 13.82; Si23 7.75 5.68 13.80; Si24 11.46 5.80 13.77; Si27 7.76 9.70 13.80; Si28 11.46 9.58 13.77; H145 12.46 7.69 16.16; B146 9.48 7.68 16.50; H147 9.57 6.64 17.09; H148 9.57 8.72 17.10", "the saddle": "Si7 8.12 3.78 15.21; Si8 10.45 4.11 14.89; Ge11 8.29 7.46 14.87; Ge12 11.59 7.60 15.11; Si20 11.38 2.00 14.01; Si23 7.67 5.53 13.71; Si24 11.50 5.78 13.58; Si27 7.82 9.62 13.86; Si28 11.51 9.59 13.77; H145 12.91 7.61 15.90; B146 9.89 7.06 16.11; H147 10.42 5.28 16.07; H148 9.74 7.02 17.29", "the path's end": "Si7 8.47 3.85 14.93; Si8 10.87 3.81 14.98; Ge11 7.92 7.72 15.11; Ge12 11.40 7.64 15.22; Si20 11.42 1.85 13.81; Si23 7.75 5.75 13.78; Si24 11.48 5.74 13.78; Si27 7.74 9.71 13.80; Si28 11.46 9.58 13.76; H145 12.67 7.73 16.08; B146 9.63 8.12 16.09; H147 11.36 3.83 16.39; H148 9.65 8.85 17.03"}, "notes_on_the_results": {"doubts": ["A further relaxation, which began with an unpaired electron on each lone dangling bond, lowered the path's end by 0.09 eV in r²SCAN+rVV10, and the values use that form. The way to it wasn't calculated, and any other state with two such bonds may be too high by about as much.", "As relaxed, the surface differs from the surface as it was built and described: it has gained 1 Ge–B bond.", "The program warned of the lowest product in HSE06-D3(BJ) (dispersion reference change)."]}, "run_times": ["relaxations with the learned potential PET-MAD and D3(BJ) (148 atoms): 77 s on 8 vCPUs (AMD EPYC).", "r²SCAN+rVV10 relaxation in our DFT code, with the learned potential PET-MAD choosing the steps, 14 runs (148 to 150 atoms): 65 to 1,286 s each on 16 vCPUs (AMD EPYC, Intel Xeon).", "r²SCAN+rVV10 single point in our DFT code, with a search for lower electronic states, 16 runs (148 atoms): 133 to 500 s each on 16 vCPUs (AMD EPYC, Intel Xeon).", "search for the step's paths with the learned potential PET-MAD and D3(BJ) (148 atoms): 2,029 s on 16 vCPUs (AMD EPYC).", "r²SCAN+rVV10 search for saddles and their ends in our DFT code, with the learned potential PET-MAD choosing the steps (148 atoms): 776 s on 16 vCPUs (AMD EPYC).", "rev-vdW-DF2 single point in our DFT code, with a search for lower electronic states, 2 runs (148 atoms): 74 to 102 s each on 16 vCPUs (AMD EPYC).", "RPBE single point in our DFT code, with a search for lower electronic states, 2 runs (148 atoms): 64 to 91 s each on 16 vCPUs (AMD EPYC).", "HSE06-D3(BJ) single point in our DFT code, with a search for lower electronic states (148 atoms): 20 s on one H200.", "rev-vdW-DF2 single points on 2 structures in our DFT code, with a search for lower electronic states (148 atoms): 402 s on 16 vCPUs (Intel Xeon).", "RPBE single points on 2 structures in our DFT code, with a search for lower electronic states (148 atoms): 576 s on 16 vCPUs (Intel Xeon).", "HSE06-D3(BJ) single points on 2 structures in our DFT code, with a search for lower electronic states (148 atoms): 1,566 s on 16 vCPUs (AMD EPYC).", "r²SCAN+rVV10 force constants by finite differences in our DFT code, 3 runs (148 atoms): 949 to 7,644 s each on 16 vCPUs (AMD EPYC, Intel Xeon).", "search for the lowest product with the learned potential PET-MAD and D3(BJ) (148 atoms): 437 s on 16 vCPUs (Intel Xeon).", "HSE06-D3(BJ) single point in our DFT code, with a search for lower electronic states (148 atoms): 835 s on 16 vCPUs (Intel Xeon)."]}